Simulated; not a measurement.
{"formula": "Ba2IrPtSn4", "space_group": "Amm2", "property": "Mössbauer parameters", "of": {"nucleus": "193Ir"}, "method": {"name": "r²SCAN", "program": "dft", "known_error": "These runs use's own PAW data, which differ from the ground state's."}, "notes": ["Spin–orbit coupling is left out, which can move the gradients at and beside Ir, Pt and Sn. In our tests it moved some heavy elements' by next to nothing, and Bi's in Bi₂Se₃ by over half.", "Where the asymmetry is near 1, the signs and Vzz's axis say little."], "structure": {"cell": {"a": 7.719, "b": 4.411, "c": 12.752}, "sites": [["Ba", "2a", 0, 0, 0], ["Ba", "2b", 0.5, 0, 0.1076], ["Ir", "2a", 0, 0, 0.2697], ["Pt", "2b", 0.5, 0, 0.8361], ["Sn", "4c", 0.1958, 0, 0.7195], ["Sn", "4c", 0.298, 0, 0.3877]], "relaxed_in": "r²SCAN", "starting_structure": "a calculated one from the Open Quantum Materials Database"}, "values": {"sites": {"Ir": {"isomer_shift_mm_per_s": -0.35, "quadrupole_splitting_mm_per_s": -1.8, "Vzz_1e21_V_per_m2": -10.5, "asymmetry": 0.84, "Vzz_axis": "along b"}}}, "ground_state": {"method": "r²SCAN", "program": "dft", "energy_above_hull_meV_per_atom": 7, "magnetic_order": "none"}, "notes_on_the_results": {"notes": ["The parameters are for atoms at rest. Velocities are for the γ ray of 73 keV. The splitting has the sign of eQVzz, for the ground level's tabulated quadrupole moment Q of +751 mb (Stone, IAEA, INDC(NDS)-0833, 2021).", "By Löwdin's projections in the DFT code, Ir's d orbitals hold 8.24 electrons, and dxy + dx²−y² − (dxz + dyz)/2 − dz² is +0.02, with z along the axis of Vzz. These counts move charge from anions to cations, so they compare only between sites with like neighbours, and to about 0.03 electron. A positive imbalance makes Vzz more positive, but uneven p orbitals, which aren't counted, often outweigh it.", "The isomer shift is against Ir metal, from the density at the nucleus by a straight line that is fitted to the measured shifts of 7 sites. So few sites make the known error itself unsure, and five of them are complex ions, which we calculated in salts of our own choice."]}, "run_times": {"this_property": ["r²SCAN single point with electric field gradients (8 atoms, 1,920 k-points): 2.0 min on 4 vCPUs (Intel Xeon).", "r²SCAN single point with electric field gradients on a coarser k-mesh as a check (8 atoms, 900 k-points): 68 s on 4 vCPUs (Intel Xeon).", "r²SCAN single point (8 atoms, 432 k-points): 52 s on 4 vCPUs (AMD EPYC).", "Together these used 16 vCPU-minutes."]}}